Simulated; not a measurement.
{"formula": "Pt2AuZn6", "space_group": "Immm", "property": "relaxed structure and formation energy", "method": {"name": "r²SCAN", "program": "our DFT code", "known_error": "On alloys and other crystals with few anions or none in our tests, it missed measured formation enthalpies by 0.05 eV per atom and volumes by 1.5% on average. Its competing phases and elements may have used any of our builds. Put on one zero, their energies agreed within 0.13 meV per atom in nine of ten, but about one magnetic run in fifty ended in another state."}, "notes": ["A learned potential took the relaxation's first steps, and DFT finished it. No distortion of lower symmetry was looked for, except any that an order of spins or orbitals brings, so the crystal may be unstable against one.", "The values with spin–orbit coupling rest on a further run, with no atom moved. All the others leave it out. In our tests on six compounds, our DFT code and VASP differed by 0.01 eV per atom on average in the coupling's effect on the formation energy.", "The hull is built from a list of measured and predicted phases of these elements, in the same method. Most of those were relaxed by a learned potential and then loosely by DFT, which in a few left the potential's cell as it was.", "In our tests the cohesive energies of 22 transition metals missed by 0.4 eV per atom on average, and a compound carries its elements' errors in proportion.", "The states at the Fermi level are averaged over about 0.1 eV.", "A label such as Zn1 counts that element's sites, in the structure's order.", "The formation energy is relative to fcc Pt, fcc Au and hcp Zn.", "Our list of phases has no other structure of this formula, so none was compared."], "values": {"formation_energy_eV_per_atom": -0.328, "energy_above_hull_meV_per_atom": 90, "cohesive_energy_eV_per_atom": 2.95, "band_gap_eV": 0.0, "states_at_fermi_level_per_eV_per_atom": 0.28, "unenhanced_sommerfeld_coefficient_mJ_per_K2_per_mol_of_atoms": 0.67, "density_g_per_cm3": 10.5, "volume_Å3_per_atom": 17.22, "magnetic_order": "none", "formation_energy_with_spin_orbit_eV_per_atom": -0.313, "band_gap_with_spin_orbit_eV": 0.0, "states_at_fermi_level_with_spin_orbit_per_eV_per_atom": 0.28, "dimensions_of_bonding": 3, "is_polar": false, "nearest_neighbours_Å": {"Pt–Zn": 2.54, "Au–Zn": 2.62}, "neighbours": {"Pt": "8 Zn (2 at 2.54 and 6 at 2.56 Å) [distorted cube]", "Au": "8 Zn (4 at 2.62 and 4 at 2.65 Å) [cube]", "Zn1": "2 Pt at 2.54 Å, 2 Au at 2.62 Å and 5 Zn (4 at 2.91 and 1 at 2.99 Å)", "Zn2": "3 Pt at 2.56 Å, 1 Au at 2.65 Å and 5 Zn (1 at 2.76, 2 at 2.81 and 2 at 2.91 Å)"}, "shortest_distances_of_other_pairs_Å": {"Pt–Au": 3.73, "Pt–Pt": 3.77}, "lowest_mixture_of_other_formulas": [{"formula": "PtZn3", "space_group": "I4/mmm", "share_of_atoms": 0.444, "formation_energy_eV_per_atom": -0.441, "structure_is_from": "the Materials Project"}, {"formula": "PtZn2", "space_group": "Cmcm", "share_of_atoms": 0.333, "formation_energy_eV_per_atom": -0.512, "structure_is_from": "Alexandria"}, {"formula": "AuZn", "space_group": "P2_13", "share_of_atoms": 0.222, "formation_energy_eV_per_atom": -0.232, "structure_is_by_analogy": true}], "energy_above_that_mixture_meV_per_atom": 90}, "structure": {"cell": {"a": 4.309, "b": 6.402, "c": 11.232}, "sites": [["Pt", "4i", 0, 0, 0.3322], ["Au", "2a", 0, 0, 0], ["Zn", "4h", 0, 0.2663, 0.5], ["Zn", "8l", 0, 0.2841, 0.1721]], "relaxed_in": "r²SCAN", "before_relaxation": {"source": "a calculated one from the Alexandria database", "space_group": "Immm", "cell": {"a": 4.309, "b": 6.295, "c": 12.068}, "sites": [["Pt", "4i", 0, 0, 0.3318], ["Au", "2a", 0, 0, 0], ["Zn", "4h", 0, 0.2505, 0.5], ["Zn", "8l", 0, 0.2727, 0.1715]]}}, "notes_on_the_results": {"notes": ["The AuZn in the mixture lies 10 meV per atom below a measured form, which is in space group Pm-3m (COD 1510322).", "No lower state came from starting with parallel or opposed spins."]}, "run_times": {"relaxation_and_ground_state": ["The learned potential PET-MAD, first guess at the structure, which DFT may not use (9 atoms): 10 s on 4 vCPUs (AMD EPYC).", "Our DFT code, r²SCAN single point, 8 runs (9 atoms): from 11 s (192 k-points, light settings) to 27 s (192 k-points, spin-polarised, light settings) on 4 vCPUs (Intel Xeon), summing to 2.7 min.", "Our DFT code, r²SCAN single point, 4 runs (18 atoms, spin-polarised, light settings): from 14 s (96 k-points) to 31 s (120 k-points) on 16 vCPUs (Intel Xeon), summing to 89 s.", "Our DFT code, r²SCAN relaxation, 2 runs (9 atoms): 10 s (243 k-points, 6 steps) and 39 s (540 k-points, 14 steps) on 16 vCPUs (Intel Xeon).", "Our DFT code, r²SCAN single point with band energies (9 atoms, 300 k-points, bands at 233 k-points): 24 s on 16 vCPUs (Intel Xeon).", "Our DFT code, r²SCAN single point with density of states (9 atoms, 135 k-points, 1,080-point k-mesh for the density of states): 10 s on 16 vCPUs (Intel Xeon).", "Our DFT code, r²SCAN+SOC single point with density of states (9 atoms, 135 k-points, 1,080-point k-mesh for the density of states): 36 s on 16 vCPUs (Intel Xeon).", "Together these used 67 vCPU-minutes."]}}